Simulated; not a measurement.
{"conductor": "NiAl (CsCl type)", "grain_boundary": "asymmetric 52.2° boundary (3 -4 0)/(2 -11 10) (Σ75)", "guest": "C", "series": ["One C atom in each repeat of the asymmetric 52.2° boundary (3 -4 0)/(2 -11 10) (Σ75) of NiAl (CsCl type)"], "method_of_the_energies": "Plane-wave PAW DFT in our DFT code, at 0 K, without vibrations or spin–orbit coupling. The periodic cell has 312 atoms, and two boundaries about 15 Å apart, which an inversion makes alike. r²SCAN relaxed its atoms (to 0.015 eV/Å, on a coarser mesh, and without the program's test for saddles) and its third vector. The energies are single points on a mesh of 18 k-points in the whole zone, in a single layer along the normal, with a Gaussian smearing of 0.15 eV extrapolated to none, and with the search for lower electronic states on. Those in PBEsol and RPBE are on r²SCAN's structures, scaled evenly to each method's own bulk volume. The plane waves fade out smoothly around 540 eV in r²SCAN, 510 eV in PBEsol and 510 eV in RPBE. The segregation energy is the cost of moving the guest to the boundary from the perfect crystal, so a negative one favours the boundary. In the perfect crystal the guest is taken as an added atom, and has the lowest of 3 forms that r²SCAN relaxed, in holes that a learned potential proposed. That cell is fixed, and has 144 sites and 84 k-points. Any of the host's formula units that are gained or lost count at the bulk's energy. The clean boundary has the same cutoffs and k-points.", "method_of_the_resistance": "Landauer transmission at zero bias between two semi-infinite perfect crystals, from plane-wave PAW DFT in our DFT code, in r²SCAN, PBEsol and LAK (the meta-GGA of Lebeda, Aschebrock and Kümmel), all on one structure. The junction's potential comes from a slab of 471 atoms, with about 15 Å or more of each crystal, k-points that span 38 Å or more, a Gaussian smearing of 0.1 eV and no search for lower electronic states. Each crystal's potential comes from a bulk run of its own. The plane waves fade out smoothly around 540 eV in r²SCAN, 510 eV in PBEsol and 570 eV in LAK. The conductance per area, G, is averaged over the electrons' energies at 300 K, with the atoms at rest, and is summed over 50 inequivalent k-points in r²SCAN, on a fixed mesh of 12×8. With G₁ and G₂ the perfect crystals' ballistic conductances, the specific resistance is 1/G − (1/G₁ + 1/G₂)/2, a formula that takes the arriving electrons' directions to be randomised. 1 fΩ m² is 10⁻¹⁵ Ω m². The junction is one boundary of the periodic cell, cut midway to the next on each side, and not relaxed again. The program's second, refined self-consistent run was left out.", "structure_found_by": "The clean boundary is the lowest that r²SCAN relaxed after a search on learned potentials. The learned potential PET-MAD relaxed one C atom in each of 209 of the boundary's holes, which gave 108 unlike sites that lie within 4 Å of its plane and beside a disturbed atom. This series takes that potential's three lowest, and others spread evenly over its ranks. This one was number 3 from the lowest, and r²SCAN relaxed it, with no annealing. The guests repeat with the cell.", "tests": "For three lone O and C atoms at such boundaries in Ru and Cu, finer meshes at the boundary changed the segregation energy by at most 0.025 eV (2.5%). A finer sum over k-points, with 15 Å of each crystal in place of 11, changed the added resistance by at most 3% of itself. Thicker grains weren't tested with a guest. Without one, grains about 1.7 times as thick changed the resistance by 7% in MoSi2, by 4% in Cu and by under 2% in seven other conductors. On 15 ordered grain boundaries in 11 conductors, 25 Å of each crystal in the slab changed the resistance by at most 0.5%. As a second code, SIESTA with TBtrans repeated 21 of our smaller general boundaries and faults in PBEsol, on the same structures and by the same formula. Of those, 9 had guests, and all were drawn at random. Our DFT code's whole resistance differed from SIESTA's by a median 0.9%, and by at most 19%.", "lab_check": "We found no usable measurement of what a known amount of an impurity adds to a boundary's resistance. On elemental metals' clean boundaries this method missed its lab check, as in earlier studies, since real polycrystals resisted up to several times as much. These energies haven't been compared with measurements.", "geometry": {"chosen": "At random, from the boundaries with unlike planes on the two sides that fit a small periodic cell, are turned by over 15° and lie over 10° from a symmetric one, leaving out those near Σ3 to Σ11. It stands for a general boundary, but isn't a draw from a real film's.", "lower grain": {"plane": "(3 -4 0)", "along_x": "[0 0 -1]"}, "upper grain": {"plane": "(2 -11 10)", "along_x": "[-1 -2 -2]"}, "disorientation_deg": 52.2, "that_smallest_equivalent_rotation's_axis_from_the_boundary's_normal_deg": 90, "sigma": 75, "largest_strain_of_either_grain_in_the_plane_percent": 0.0, "r²SCAN_lattice_constants_A": [2.864, 2.864, 2.864]}, "doubts": ["Some of these results are doubtful; see the notes after them."], "guests_per_nm2": 0.81, "segregation_energy_eV": {"r²SCAN": -1.94, "PBEsol": -1.86, "RPBE": -1.59}, "resistance": {"r²SCAN": {"specific_resistance_fOhm_m2": 0.743, "conductance_per_fOhm_m2": 0.5835, "perfect_crystal's_ballistic_conductance_per_fOhm_m2": {"lower grain": 1.03, "upper grain": 1.04}, "percent_of_channels_reflected": {"lower grain": 43.1, "upper grain": 43.6}, "percent_that_must_reflect_for_want_of_a_channel_at_the_same_wavevector_of_this_cell": {"lower grain": 4.0, "upper grain": 4.0}, "change_in_the_resistance_on_every_other_k_point_percent": 1.6}, "PBEsol": {"specific_resistance_fOhm_m2": 0.709, "conductance_per_fOhm_m2": 0.5967, "perfect_crystal's_ballistic_conductance_per_fOhm_m2": {"lower grain": 1.03, "upper grain": 1.04}, "percent_of_channels_reflected": {"lower grain": 42.1, "upper grain": 42.5}, "percent_that_must_reflect_for_want_of_a_channel_at_the_same_wavevector_of_this_cell": {"lower grain": 3.0, "upper grain": 4.0}, "change_in_the_resistance_on_every_other_k_point_percent": 1.5}, "LAK": {"specific_resistance_fOhm_m2": 0.797, "conductance_per_fOhm_m2": 0.5655, "perfect_crystal's_ballistic_conductance_per_fOhm_m2": {"lower grain": 1.02, "upper grain": 1.04}, "percent_of_channels_reflected": {"lower grain": 44.8, "upper grain": 45.4}, "percent_that_must_reflect_for_want_of_a_channel_at_the_same_wavevector_of_this_cell": {"lower grain": 4.0, "upper grain": 5.0}, "change_in_the_resistance_on_every_other_k_point_percent": 1.6}}, "its_range_across_methods_as_percent_of_their_mean": 11.8, "resistivity_that_one_such_boundary_across_a_line_every_10_nm_would_add_uOhm_cm": {"r²SCAN": 7.43, "PBEsol": 7.09, "LAK": 7.97}, "the_clean_boundary": {"r²SCAN_energy_J_m2": 1.31, "specific_resistance_fOhm_m2": {"r²SCAN": 0.723, "PBEsol": 0.689, "LAK": 0.778}}, "added_resistance": {"fOhm_m2": {"r²SCAN": 0.021, "PBEsol": 0.02, "LAK": 0.019}, "as_percent_of_the_clean": {"r²SCAN": 2.9, "PBEsol": 2.9, "LAK": 2.5}, "agreement": "Every method has the resistance rise.", "fOhm_m2_on_every_other_k_point": {"r²SCAN": 0.029, "PBEsol": 0.028, "LAK": 0.026}}, "the_boundary": {"about": "In r²SCAN, against the perfect crystal with as many atoms. An atom is disturbed if its dozen or so nearest neighbours lie, as a root mean square, over 0.25 Å from their places on either side, where one of the wrong element counts as missing. Those counts, the distances and the holes are of the host's atoms alone. A guest's neighbours reach to 1.25 times its shortest bond to another element, allowing for the atoms' sizes.", "guests": [{"height_over_the_boundary's_plane_A": 0.1, "neighbours_A": [["Ni", 1.88], ["Ni", 1.91], ["Ni", 1.98], ["Ni", 2.0], ["Al", 2.04], ["Al", 2.05]], "Voronoi_volume_A3": 8.1}], "the_guest_in_the_bulk": {"sort": "an added atom", "neighbours_A": [["Ni", 1.79], ["Ni", 1.79], ["Al", 2.04], ["Al", 2.04], ["Al", 2.04], ["Al", 2.04]], "Voronoi_volume_A3": 7.5}, "farthest_that_a_host_atom_moved_A": 0.91, "with_the_guests": {"repeat's_area_A2": 123.0, "excess_volume_A3_per_A2": 0.32, "disturbed_atoms_per_nm2": 45.5, "thickness_of_their_layer_A": 6.8, "change_in_pairs_within_2.67_A_per_nm2": {"Al–Al": 4.9, "Al–Ni": -32.5, "Ni–Ni": 18.7}, "shortest_distances_A": {"Al–Al": {"here": 2.55, "in_the_bulk": 2.86}, "Al–Ni": {"here": 2.29, "in_the_bulk": 2.48}, "Ni–Ni": {"here": 2.38, "in_the_bulk": 2.86}}, "roomiest_hole's_distance_to_its_atoms_A": {"here": 2.08, "in_the_bulk": 1.6}}, "clean": {"repeat's_area_A2": 123.0, "excess_volume_A3_per_A2": 0.29, "disturbed_atoms_per_nm2": 44.7, "thickness_of_their_layer_A": 6.8, "change_in_pairs_within_2.67_A_per_nm2": {"Al–Al": 7.3, "Al–Ni": -33.3, "Ni–Ni": 17.1}, "shortest_distances_A": {"Al–Al": {"here": 2.61, "in_the_bulk": 2.86}, "Al–Ni": {"here": 2.27, "in_the_bulk": 2.48}, "Ni–Ni": {"here": 2.38, "in_the_bulk": 2.86}}, "roomiest_hole's_distance_to_its_atoms_A": {"here": 2.08, "in_the_bulk": 1.6}}}, "structure": {"repeat_in_the_plane_A": [[8.5913, 0.0, 0.0], [-2.8638, 14.3188, 0.0]], "lower_crystal": {"fills_the_heights_below_A": -0.143, "vectors_A": [[-2.8638, 0.0, 0.0], [0.0, -14.3188, 0.0], [0.0, -4.0093, 0.5728]], "atoms_A": [["Ni", 4.296, 12.314, 0.286], ["Al", 2.864, 14.319, 0.0]]}, "atoms_between_A": [["Al", 5.733, -0.007, -0.01], ["Al", 0.0, 0.0, 0.0], ["Al", 2.858, 0.007, 0.01], ["Ni", 4.305, 12.292, 0.076], ["Ni", -1.427, 12.308, 0.078], ["Ni", 1.433, 12.297, 0.083], ["Al", -0.004, 10.292, 0.361], ["Al", 5.729, 10.296, 0.369], ["Al", 2.884, 10.287, 0.392], ["Ni", 1.405, 8.278, 0.815], ["Ni", 4.318, 8.282, 0.825], ["Ni", -1.439, 8.27, 0.826], ["Al", 2.84, 6.307, 1.174], ["Al", -0.017, 6.293, 1.187], ["Al", 5.73, 6.297, 1.204], ["Ni", 4.251, 4.334, 1.596], ["Ni", 7.172, 4.299, 1.621], ["Ni", 1.435, 4.306, 1.656], ["Al", -0.001, 2.306, 1.92], ["Al", 2.89, 2.32, 1.932], ["Al", 5.718, 2.322, 1.934], ["Ni", 4.328, 0.286, 2.042], ["Ni", 7.155, 0.305, 2.065], ["Ni", 1.46, 0.327, 2.094], ["Al", 2.889, 12.574, 2.1], ["Al", 0.009, 12.607, 2.126], ["Al", 5.77, 12.611, 2.136], ["Ni", -1.426, 10.602, 2.295], ["Ni", 1.402, 10.567, 2.316], ["Ni", 4.351, 10.564, 2.349], ["Al", 2.839, 8.594, 2.771], ["Al", -0.069, 8.594, 2.82], ["Al", 5.754, 8.591, 2.837], ["Ni", 4.235, 6.621, 3.161], ["Ni", 1.372, 6.629, 3.166], ["Ni", 7.166, 6.574, 3.219], ["Al", 5.651, 4.611, 3.524], ["Al", 0.038, 4.6, 3.632], ["Al", 2.816, 4.584, 3.67], ["Ni", 1.433, 2.554, 3.961], ["Ni", 7.184, 2.631, 3.997], ["Ni", 4.323, 12.84, 4.088], ["Ni", 1.497, 12.899, 4.093], ["Ni", 4.341, 2.658, 4.097], ["Al", -0.017, 0.576, 4.105], ["Al", 2.966, 0.641, 4.111], ["Al", 5.783, 0.623, 4.136], ["Ni", -1.318, 12.96, 4.206], ["Al", 2.858, 10.837, 4.243], ["Al", 0.036, 10.88, 4.276], ["Al", 5.828, 10.889, 4.325], ["Ni", 1.34, 8.856, 4.747], ["Ni", 4.274, 8.855, 4.77], ["Al", 2.755, 6.913, 5.109], ["Ni", -1.519, 8.941, 5.115], ["Al", 5.639, 6.944, 5.123], ["Al", -0.076, 6.88, 5.29], ["Ni", 7.009, 4.911, 5.36], ["Ni", 4.252, 4.882, 5.603], ["Ni", 1.391, 0.818, 6.035], ["Al", 0.069, 3.034, 6.081], ["Ni", 4.259, 10.994, 6.088], ["Al", 2.991, 13.072, 6.096], ["Al", 5.75, 13.016, 6.137], ["Ni", 1.523, 11.139, 6.138], ["Al", 2.947, 2.689, 6.158], ["Al", 5.887, 2.958, 6.17], ["Al", 0.241, 13.298, 6.193], ["Ni", -1.131, 11.282, 6.232], ["Ni", 4.61, 0.928, 6.281], ["Ni", 7.287, 0.836, 6.288], ["Al", 2.692, 9.16, 6.684], ["Al", 2.065, 5.074, 6.971], ["C", -1.631, 9.623, 6.974], ["Ni", 3.758, 6.873, 7.223], ["Ni", -0.263, 5.397, 7.275], ["Ni", 1.23, 7.442, 7.296], ["Al", 5.137, 8.781, 7.316], ["Al", 5.864, 5.69, 7.345], ["Ni", -1.201, 7.808, 7.401], ["Al", 0.257, 9.883, 7.742], ["Ni", 5.869, 10.954, 7.996], ["Al", 3.443, 11.418, 8.18], ["Ni", 1.152, 12.244, 8.252], ["Ni", 3.007, 0.528, 8.275], ["Al", -1.229, 12.804, 8.297], ["Al", 0.613, 1.121, 8.321], ["Ni", 4.872, 13.417, 8.33], ["Al", 2.586, 14.253, 8.398], ["Ni", 6.919, 1.884, 8.604], ["Al", 4.561, 2.485, 8.607], ["Ni", 2.211, 3.143, 8.631], ["Al", -0.137, 3.764, 8.928], ["Al", 3.772, 5.128, 9.064], ["Ni", 6.118, 4.36, 9.2], ["Ni", 1.38, 5.764, 9.23], ["Al", 2.781, 7.828, 9.286], ["Ni", 5.255, 7.145, 9.311], ["Al", -0.984, 6.401, 9.343], ["Al", 6.633, 9.159, 9.625], ["Ni", 0.38, 8.411, 9.629], ["Ni", 4.235, 9.764, 9.753], ["Al", 1.748, 10.483, 9.949], ["Ni", -0.626, 11.153, 10.001], ["Al", 5.515, 11.88, 10.148], ["Ni", 3.074, 12.59, 10.242], ["Al", 0.707, 13.26, 10.305], ["Ni", -1.662, 13.944, 10.342], ["Al", 7.418, 0.239, 10.455], ["Al", 2.69, 1.56, 10.543], ["Ni", 5.035, 0.916, 10.578], ["Ni", 0.356, 2.174, 10.664], ["Al", 6.558, 2.794, 10.89], ["Ni", 4.183, 3.512, 10.894], ["Al", 1.803, 4.164, 10.97], ["Ni", -0.592, 4.799, 11.154], ["Ni", 3.219, 6.178, 11.217], ["Al", 5.614, 5.532, 11.22], ["Al", 0.857, 6.823, 11.4], ["Ni", 7.053, 7.527, 11.451], ["Al", 4.675, 8.17, 11.535], ["Ni", 2.309, 8.813, 11.598], ["Al", -0.112, 9.531, 11.773], ["Ni", 6.075, 10.21, 11.853], ["Al", 3.667, 10.871, 11.961], ["Ni", 1.273, 11.593, 12.092], ["Al", -1.133, 12.252, 12.158], ["Ni", 5.044, 12.912, 12.283], ["Al", 2.677, 13.595, 12.408], ["Ni", 0.297, 14.281, 12.463], ["Al", 0.782, 0.584, 12.554], ["Ni", 7.003, 1.233, 12.708], ["Al", 4.622, 1.932, 12.767], ["Ni", 2.252, 2.572, 12.788], ["Al", -0.126, 3.209, 12.932], ["Ni", 6.092, 3.913, 13.046], ["Al", 3.691, 4.577, 13.089], ["Ni", 1.288, 5.202, 13.194], ["Al", -1.074, 5.917, 13.303], ["Ni", 5.141, 6.581, 13.377], ["Al", 2.75, 7.22, 13.449], ["Ni", 0.366, 7.913, 13.563], ["Al", 6.565, 8.59, 13.661], ["Ni", 4.167, 9.234, 13.74], ["Al", 1.786, 9.913, 13.838], ["Ni", -0.606, 10.618, 13.945], ["Al", 5.583, 11.262, 14.063], ["Ni", 3.177, 11.924, 14.178], ["Al", 0.798, 12.628, 14.282], ["Ni", -1.587, 13.276, 14.367], ["Al", 4.613, 13.926, 14.493], ["Ni", 5.086, 0.311, 14.599], ["Al", 2.707, 0.973, 14.664], ["Ni", 0.318, 1.608, 14.747], ["Al", 6.534, 2.301, 14.868], ["Ni", 4.159, 2.98, 14.946], ["Al", 1.774, 3.61, 15.014], ["Ni", -0.611, 4.295, 15.117]], "upper_crystal": {"fills_the_heights_above_A": 15.164, "vectors_A": [[-8.5913, 0.0, 0.0], [2.8638, -14.3188, 0.0], [3.8184, 1.3364, 0.1909]], "atoms_A": [["Ni", -0.611, 4.295, 15.117], ["Al", -2.997, 4.964, 15.212]]}}, "notes_on_the_results": {"doubts": ["Atoms in the middle between the two boundaries lie up to 0.2 Å from the crystal's sites, so the junction is strained where it meets the perfect crystals, and a longer cell may give other values.", "In r²SCAN, PBEsol and LAK: a crystal's potential in the slab strays from its bulk's by over 0.15 eV somewhere, so the slab may be too short."]}, "run_times": ["relaxations of the guest in the boundary's holes, on the learned potential PET-MAD (312 atoms): 1,334 s on 32 vCPUs (AMD EPYC).", "r²SCAN relaxation of the boundary with its guest, in our DFT code (312 atoms): 342 s on 16 vCPUs (Intel Xeon).", "r²SCAN single points of the grains' perfect crystals, in our DFT code, 2 runs (2 atoms): 10 to 21 s each on one H200.", "r²SCAN relaxation of the clean boundary, in our DFT code (310 atoms): 15 s on one H200.", "relaxations of the guest in the perfect crystal's holes, on the learned potential PET-MAD (145 atoms): 88 s on 32 vCPUs (Intel Xeon).", "r²SCAN relaxation of the guest in the perfect crystal, in our DFT code, 3 runs (145 atoms): 11 to 16 s each on one H200.", "r²SCAN single point of the perfect supercell, in our DFT code, 2 runs (144 atoms): 7 to 56 s each on one H200.", "r²SCAN single point of the guest in the perfect crystal, in our DFT code (145 atoms): 69 s on one H200.", "PBEsol relaxation of the bulk, in our DFT code (2 atoms): 6 s on 16 vCPUs (AMD EPYC).", "PBEsol single point of the guest in the perfect crystal, in our DFT code (145 atoms): 37 s on one H200.", "PBEsol single point of the perfect supercell, in our DFT code (144 atoms): 54 s on one H200.", "RPBE relaxation of the bulk, in our DFT code (2 atoms): 6 s on 16 vCPUs (AMD EPYC).", "RPBE single point of the guest in the perfect crystal, in our DFT code (145 atoms): 38 s on one H200.", "RPBE single point of the perfect supercell, in our DFT code (144 atoms): 29 s on one H200.", "r²SCAN single point of the bicrystal with its guests, in our DFT code (312 atoms): 93 s on one H100.", "PBEsol single point of the bicrystal with its guests, in our DFT code (312 atoms): 37 s on one H100.", "PBEsol single points of the grains' perfect crystals, in our DFT code (2 atoms): 18 s on one H200.", "RPBE single point of the bicrystal with its guests, in our DFT code (312 atoms): 43 s on one H100.", "RPBE single points of the grains' perfect crystals, in our DFT code (2 atoms): 11 s on one H200.", "r²SCAN single point of the bicrystal, in our DFT code (310 atoms): 71 s on one H200.", "PBEsol single point of the bicrystal, in our DFT code (310 atoms): 29 s on one H200.", "RPBE single point of the bicrystal, in our DFT code (310 atoms): 30 s on one H200.", "r²SCAN transmission in our DFT code (471 atoms): 324 s on one H100.", "PBEsol transmission in our DFT code (471 atoms): 332 s on one H100.", "LAK transmission in our DFT code (471 atoms): 771 s on one H100.", "r²SCAN transmission in our DFT code (470 atoms): 350 s on one H200.", "PBEsol transmission in our DFT code (470 atoms): 267 s on one H200.", "LAK transmission in our DFT code (470 atoms): 378 s on one H200.", "r²SCAN relaxation of the boundary with its guests taken out again, in our DFT code (310 atoms): 19 s on one H100."]}